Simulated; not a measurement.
{"formula": "NaBr·2H2O", "space_group": "P2_1/c", "property": "point defect", "of": {"defect": "Se on Br's site"}, "method": {"name": "r²SCAN+rVV10 supercell at one k-point, searched from several starting structures in PBEsol, corrected for its size, and set against HSE06's band edges", "program": "VASP 6.6.1, with our DFT code for the band edges and the permittivity, and pydefect 0.10.1 for the correction", "known_error": "Twenty-four acceptors' levels were 0.26 eV from measured ones on average, and mostly too deep; formation energies were 0.5 eV off for Schottky and Frenkel pairs, nearly all in halides, and a like calculation of neutral oxygen vacancies was 0.8 eV off."}, "notes": ["Charges from +3 to −1 were calculated, in a supercell of 96 atoms whose images lie 10.3 Å apart. There, at one mean-value k-point, away from Γ, VASP relaxed 17 defect structures with PBEsol, and then, with r²SCAN+rVV10, the best at each charge that the defect held. A relaxation stops, often at its first step in the second functional, once it is predicted to gain under 4 meV more in the first or 8 meV in the second, and that gain is counted. One that runs out of steps may have up to 50 meV left. The size correction (after Kumagai and Oba) uses a static permittivity of 4.0 to 5.4 by axis.", "The remaining notes are on the crystal's structure and ground state.", "The gap in r²SCAN+rVV10 is typically 20 to 30% too narrow, by our tests."], "caution": "Some of these results are doubtful; see the notes after them.", "structure": {"cell": {"a": 6.553, "b": 10.271, "c": 6.637, "beta": 115.31}, "sites": [["Na", "4e", 0.0099, 0.1674, 0.4533], ["O", "4e", 0.2073, 0.6851, 0.8303], ["O", "4e", 0.2211, 0.0115, 0.7234], ["H", "4e", 0.2183, 0.5969, 0.7807], ["H", "4e", 0.2434, 0.0405, 0.8714], ["H", "4e", 0.3609, 0.7036, 0.9373], ["H", "4e", 0.3707, 0.5135, 0.2392], ["Br", "4e", 0.2948, 0.1195, 0.2182]], "relaxed_in": "r²SCAN+rVV10", "starting_structure": "a calculated one from the Materials Project"}, "values": {"stable_charges": null, "transition_levels": null, "formation_energy_with_fermi_level_at_valence_band_top_eV": null, "formation_energy_with_fermi_level_in_mid_gap_eV": null}, "ground_state": {"method": "r²SCAN+rVV10", "program": "our DFT code", "energy_above_hull_meV_per_atom": 0, "magnetic_order": "none"}, "notes_on_the_results": {"notes": ["The band edges are HSE06's, by our DFT code, 5.7 eV apart. Aligned by the mean electrostatic potential, HSE06's valence-band top lies 0.46 eV below r²SCAN+rVV10's, and its conduction-band bottom 0.32 eV above r²SCAN+rVV10's, whose gap is 4.96 eV with the supercell's settings. Unless it is said below, a deep level stays put while those edges move, so its depth changes by that edge's shift.", "The defect's levels aren't settled, since at a charge of +3 the whole cell rearranged. Started from the same rearrangement, the perfect supercell gains nothing that matters in PBEsol, so the rearrangement is the defect's own, and reaches too far for this cell.", "The study goes on without counting those runs of the defect, so none of the numbers below is settled. As the Fermi level rises through the gap, the defect's charge goes from +3 to +2, then +1, then 0, then −1. (+3/+2) lies 0.03 eV above the valence-band top and 5.71 eV below the conduction-band bottom. (+2/+1) lies 0.19 eV above the valence-band top and 5.56 eV below the conduction-band bottom. (+1/0) lies 1.96 eV above the valence-band top and 3.79 eV below the conduction-band bottom. (0/−1) lies 2.80 eV above the valence-band top and 2.94 eV below the conduction-band bottom. A missing state could only deepen the acceptor level.", "At a charge of −1, it has 5 H at 2.20 to 2.47 Å and 2 Na at 2.86 to 2.90 Å, where Br had 4 H at 2.33 to 2.58 Å and 2 Na at 2.93 Å, and lies 0.3 Å off the site, and one H atom has moved 0.8 Å towards the defect's site. At a charge of 0, with one unpaired electron and 88% of the atoms' spin on one Se, it has 3 H at 2.25 to 2.41 Å and 2 Na at 2.95 Å, where Br had 4 H at 2.33 to 2.58 Å and 2 Na at 2.93 Å (of which 1 H is now 3.23 Å away), and lies 0.4 Å off the site. At a charge of +1, it has 3 H at 2.27 to 2.70 Å, 1 Br at 2.41 Å and 2 Na at 3.08 to 3.13 Å, where Br had 4 H at 2.33 to 2.58 Å and 2 Na at 2.93 Å (of which 1 H is now 3.84 Å away), and lies 0.9 Å off the site, and one Br atom has moved 1.2 Å towards the defect's site. At a charge of +2, with one unpaired electron and 72% of the atoms' spin on one Se, it has 5 H at 2.41 to 3.35 Å, 2 Br at 2.52 to 2.68 Å, 1 O at 2.68 Å and 2 Na at 3.06 to 3.42 Å, where Br had 5 H at 2.33 to 3.38 Å and 2 Na at 2.93 Å (of which 3 H are now 3.97 to 4.23 Å away), and lies 1.9 Å off the site, and one Br atom has moved 1.7 Å towards the defect's site. At a charge of +3, it has 1 O at 1.92 Å and 2 Br at 2.55 to 2.64 Å, where Br had 4 H at 2.33 to 2.58 Å and 2 Na at 2.93 Å (of which 2 Na are now 3.34 to 3.73 Å away and 4 H are now 2.89 to 4.85 Å away), and lies 2.4 Å off the site, and one Na atom has moved 1.5 Å away from the defect's site.", "Formation energy, not settled: 1.24 eV with the Fermi level in mid-gap (−0.85 eV at the valence-band top and −1.63 eV at the conduction-band bottom), under the conditions of growth that favour the defect most, with chemical potentials, counted from the elements at 0 K, of 0.00 eV for Se and −1.36 eV for Br, in equilibrium with H₂ gas at 1000 K and 1 bar, elemental Se, solid NaBr from the Materials Project, solid H₂O from the Materials Project and solid Na₂(OH)₂·7H₂O from the Materials Project. Where the energy is below zero, the defect would form until it had moved the Fermi level.", "At a charge of 0 the defect can capture an electron from the conduction-band bottom, which frees 2.94 eV. Its luminescence isn't settled, since its levels aren't, so these numbers are only for information. The atoms then move, by 8.3 amu^½ Å in mass-weighted distance, and give 1.35 eV to phonons, so the emission peaks at 1.60 eV. Of that relaxation, 0.44 eV is the correction for the cell's size, mostly for the ions' polarisation beyond it. The motion and its forces are only those within the cell. By the forces that set off that motion, the phonons' mean energy is 93 meV, and so the Huang–Rhys factor is 14. That makes the band 0.84 eV wide at half its height in the cold, and 0.86 eV at 300 K. The two states' parabolas cross 0.47 eV up, which is the classical barrier to capture without light. Any error in HSE06's gap passes into these energies.", "At a charge of +3 and +2 at least one starting structure didn't settle, or rearranged the whole cell, and is left out. That near the valence-band top, and at so high a charge, (+3/+2) and (+2/+1) may not lie in the gap at all, given the error of the correction for the cell's size.", "At a charge of +3 it has moved so far that it is really an interstitial beside a vacancy. Only the nearest neighbours are listed, so longer bonds may be left out."]}, "run_times": {"this_property": ["Our DFT code, r²SCAN single point (32 atoms, 24 k-points): 12 s on 4 vCPUs (AMD EPYC).", "Our DFT code, r²SCAN single point (32 atoms, 96 k-points): 10 s on 16 vCPUs (AMD EPYC).", "Our DFT code, r²SCAN single point with band energies, 3 runs (32 atoms, 24 k-points): from 6 s (bands at 20 k-points) to 9 s (bands at 86 k-points) on 16 vCPUs (AMD EPYC), summing to 23 s.", "Our DFT code, HSE06 single point with band energies (32 atoms, 20 k-points, bands at 2 k-points): 92 s on 16 vCPUs (Intel Xeon).", "Our DFT code, r²SCAN single point with band energies (32 atoms, 48 k-points, bands at 4 k-points): 5 s on 16 vCPUs (AMD EPYC).", "Our DFT code, r²SCAN DFPT Γ-point phonons, permittivity and Born charges with their ground state (32 atoms, 24 k-points, further k-points of its own for the field's response): 45 s on 16 vCPUs (Intel Xeon).", "pydefect, finite-size charge corrections, 22 runs: 2 to 3 s each on 4 vCPUs, summing to 46 s.", "Its runs, timed or not, include those on the perfect crystal, and any on an element, but not those behind its hull of competing phases."]}}